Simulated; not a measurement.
{"material": "amorphous SiO₂/largely crystalline HfO₂ with an oxide layer of 50% Al and 50% Ra", "family": "dipole layers between amorphous silica and largely crystalline hafnia", "design": {"dopant": "Ra", "codopant": "Al", "share": 50}, "added_cations_1e14_per_cm2": {"Al": 3.63, "Ra": 3.63}, "method": "Learned potentials made this structure. NEP89 quenched the two films, and PET-MAD relaxed them, and then, with every mass set to 25 u, melted the middle of the stack at 5000 K, held it at 3200 K for 4.5 ps, cooled it to 1400 K in 9 ps and then to 100 K, and relaxed it. r²SCAN at 500 eV (PAW, Γ point, dipole correction) then relaxed it for up to 12 steps, towards 0.12 eV/Å. Atoms tagged 0 stayed where the potentials put them, and those tagged 2 moved as one body. The undoped stacks' and crystalline oxides' values were calculated beforehand in the DFT code, with the same PAW files. A threshold shift is the vacuum step of a blank, which is the same stack with a layer of HfO₂, less this stack's.", "check_against_measurements": "This method missed its check: for six elements, differences between mean shifts were 0.32 V off, where 0.25 was allowed and predicting no change gives 0.44. That supports a large change's direction, and not its size. The other quantities are unchecked. Measured with Al alone, in other stacks: +40 mV for each 10¹⁴/cm² (Suarez-Segovia et al., IEEE Electron Device Letters), and +0.12 V for 0.56 nm of its oxide (Zheng et al., IEEE Transactions on Electron Devices, 2022). No measured shift was compared for Ra.", "limits": "There is no silicon channel, gate metal or fixed charge, and the layer was put at the interface by hand. The potentials have no explicit long-range electrostatics. PET-MAD's energies favour large dipoles more than r²SCAN's do, so it probably exaggerates differences between layers. The slab's free faces can set its gap. The melt's height is fixed by an assumed volume for each oxide, which the added thickness mostly repeats.", "note": "This is one small glass. Its step scatters from glass to glass by 0.6 to 1.2 V, depending on the layer, so only the mean of many is a prediction. A state's shares are as the DFT code divides it among the atoms, and another division would give other shares.", "zero_of_the_shifts": "The blank only adds HfO₂ to HfO₂, which should shift nothing, yet its vacuum step lies 0.26 ± 0.05 V from that of the stack with no layer, for an unknown cause. So the zero of these shifts is unsure by about that much, and those from the blank were mostly more negative than the measured ones.", "threshold_shift_of_all_cells_V": {"mean": -0.494, "standard_error": 0.077, "cells": 127, "mean_from_the_stack_with_no_layer": -0.227}, "r2SCAN": {"vacuum_step_hafnia_less_silica_eV": -1.147, "slab_gap_eV": 4.063, "highest_filled_state_shares": {"Si": 0.0, "O": 0.95, "Hf": 0.05, "Ra": 0.01, "Al": 0.0}, "lowest_empty_state_shares": {"Si": 0.02, "O": 0.59, "Hf": 0.15, "Ra": 0.21, "Al": 0.02}, "threshold_shift_V": -0.705, "largest_force_left_eV_per_angstrom": 0.058, "dopants": {"Al": {"effective_coordination_number": 3.91, "oxygen_bond_angstrom": 1.782, "share_of_its_oxygens_on_Si": 0.79, "share_of_its_oxygens_on_Hf": 0.21}, "Ra": {"effective_coordination_number": 5.97, "oxygen_bond_angstrom": 2.783, "share_of_its_oxygens_on_Si": 0.33, "share_of_its_oxygens_on_Hf": 0.71}}, "Si_O_Si_bridges": 42, "oxygens_on_one_Si": 12, "O_O_bonds": 0}, "structure_from_the_learned_potentials": {"cell_angstrom": [10.5, 10.5, 29.0], "elements": "Si Si Si O O O O O Si O O O O O O O O O Si O Si O O O Si O O O O O Si O Si O O Si Si O Si Si Si O O O Si O O O Si O O Si O Si Si O O O O O O O O Si O O O Si Si O Si Si Hf O O Hf Hf O Hf O O O O O O Hf O Hf O Hf Hf O O Hf Hf O O O O Hf O O Hf O O O O Hf Hf Hf O Hf O O O O O Hf O O O O O Hf O Hf Hf O Hf O O O Hf O Hf O O O O O Hf O O O O Ra Al O O O O Al O O Ra O Al Al Ra Ra O O", "tags": "101000110010010110110100101010110101100011110110011011010001100101011000122122212221121222221212122211121121112211112121112121221111222221211121111111111111111111", "positions_angstrom": [[6.42, 7.421, 10.915], [5.356, 6.507, 5.714], [5.526, 1.615, 9.032], [4.18, 5.397, 5.553], [1.628, 4.806, 5.482], [1.114, 8.47, 7.648], [4.702, 2.506, 10.085], [4.137, 0.821, 17.946], [8.049, 5.33, 5.926], [6.78, 2.412, 8.379], [3.39, 5.866, 13.36], [6.089, 2.103, 5.862], [2.906, 4.525, 7.778], [4.499, 3.814, 12.287], [0.042, 10.028, 5.85], [8.471, 3.438, 11.656], [9.627, 8.456, 12.469], [6.75, 5.894, 5.121], [2.92, 5.595, 8.98], [7.749, 6.385, 11.174], [1.043, 8.726, 6.056], [5.72, 7.758, 9.519], [2.514, 9.02, 5.497], [9.442, 9.755, 8.182], [0.259, 1.967, 9.312], [4.476, 9.098, 7.4], [5.245, 6.85, 11.839], [7.927, 3.803, 6.435], [2.059, 10.221, 12.354], [8.487, 1.21, 6.631], [7.981, 4.665, 10.716], [1.869, 4.121, 11.905], [0.017, 8.71, 8.806], [8.418, 6.356, 13.831], [3.513, 2.834, 5.841], [3.088, 4.278, 12.951], [7.285, 7.311, 14.491], [0.571, 7.324, 5.396], [4.574, 1.642, 6.214], [4.758, 7.742, 8.234], [4.912, 3.952, 10.724], [9.257, 1.608, 9.759], [6.116, 0.361, 9.88], [4.966, 0.012, 12.239], [0.358, 5.767, 5.835], [0.529, 3.523, 9.74], [1.348, 1.186, 10.252], [5.62, 6.753, 7.297], [9.351, 6.058, 8.361], [1.583, 5.819, 9.851], [8.794, 4.891, 9.344], [4.083, 9.208, 5.82], [4.013, 5.077, 10.036], [0.845, 4.728, 10.792], [9.804, 0.37, 7.054], [9.676, 7.381, 9.2], [4.896, 7.964, 5.095], [0.142, 5.61, 7.456], [4.504, 1.344, 7.818], [2.697, 3.564, 14.317], [6.416, 4.424, 10.471], [0.369, 1.413, 7.758], [4.37, 0.25, 5.396], [4.566, 6.999, 13.281], [9.456, 5.36, 5.1], [0.631, 9.238, 10.215], [3.315, 7.041, 8.401], [0.924, 10.467, 11.243], [6.303, 10.36, 11.417], [8.207, 6.273, 7.247], [3.06, 4.377, 6.154], [7.349, 2.369, 6.843], [3.108, 7.597, 18.469], [9.947, 5.195, 23.849], [6.451, 8.002, 23.904], [6.513, 7.532, 18.662], [1.201, 9.153, 23.473], [9.949, 10.445, 23.85], [8.198, 3.902, 23.478], [10.062, 2.893, 16.231], [1.199, 7.683, 22.082], [1.198, 5.159, 21.891], [2.948, 5.195, 23.844], [8.782, 3.48, 18.656], [3.409, 0.285, 14.792], [2.949, 1.32, 22.374], [3.046, 1.067, 20.285], [8.201, 9.152, 23.477], [6.446, 2.752, 23.905], [6.448, 1.316, 22.38], [1.198, 3.903, 23.472], [8.197, 2.432, 22.091], [9.917, 1.126, 20.156], [2.95, 6.569, 22.374], [8.027, 4.889, 19.826], [4.707, 10.408, 21.892], [7.975, 8.818, 18.088], [2.95, 8.005, 23.9], [4.704, 5.16, 21.893], [4.699, 3.903, 23.475], [1.628, 6.225, 18.021], [9.207, 10.384, 14.818], [1.054, 10.228, 19.845], [8.2, 7.682, 22.088], [6.523, 8.959, 20.136], [6.305, 3.772, 19.773], [8.198, 5.156, 21.894], [10.043, 2.11, 18.006], [7.915, 9.637, 16.177], [2.802, 2.344, 18.75], [4.702, 7.684, 22.086], [9.947, 1.317, 22.377], [10.031, 9.058, 19.744], [7.609, 7.534, 16.061], [4.145, 3.634, 17.946], [6.396, 6.295, 20.301], [8.198, 10.407, 21.895], [4.16, 9.97, 16.431], [6.448, 5.193, 23.851], [7.744, 5.957, 18.18], [2.972, 6.357, 20.243], [1.086, 3.509, 18.514], [1.197, 10.408, 21.89], [8.283, 10.119, 19.679], [9.952, 8.005, 23.9], [4.828, 10.228, 19.785], [4.703, 9.153, 23.475], [1.197, 2.432, 22.083], [1.335, 5.118, 19.762], [1.29, 0.913, 18.157], [4.75, 6.312, 18.261], [8.582, 0.656, 17.736], [6.45, 6.567, 22.378], [4.7, 2.434, 22.085], [9.948, 6.568, 22.376], [6.45, 10.443, 23.853], [2.95, 10.446, 23.843], [4.931, 8.845, 18.187], [2.947, 2.755, 23.898], [2.965, 3.782, 20.197], [4.673, 4.86, 19.785], [2.768, 9.106, 19.68], [9.949, 2.755, 23.902], [9.956, 5.773, 20.124], [6.115, 10.37, 16.12], [9.702, 5.592, 16.611], [8.756, 9.785, 13.163], [6.418, 0.963, 19.954], [2.929, 8.377, 16.634], [10.184, 5.513, 11.61], [6.95, 8.855, 11.376], [8.798, 1.715, 11.4], [5.764, 6.642, 14.369], [10.108, 0.608, 12.139], [6.472, 2.392, 17.519], [3.919, 8.378, 13.67], [9.236, 6.817, 12.297], [3.6, 10.024, 13.183], [0.952, 1.513, 14.49], [3.463, 5.312, 16.052], [7.358, 8.868, 14.011], [7.618, 0.586, 12.148]]}, "structure_after_r2SCAN": {"cell_angstrom": [10.5, 10.5, 29.0], "elements": "Si Si Si O O O O O Si O O O O O O O O O Si O Si O O O Si O O O O O Si O Si O O Si Si O Si Si Si O O O Si O O O Si O O Si O Si Si O O O O O O O O Si O O O Si Si O Si Si Hf O O Hf Hf O Hf O O O O O O Hf O Hf O Hf Hf O O Hf Hf O O O O Hf O O Hf O O O O Hf Hf Hf O Hf O O O O O Hf O O O O O Hf O Hf Hf O Hf O O O Hf O Hf O O O O O Hf O O O O Ra Al O O O O Al O O Ra O Al Al Ra Ra O O", "tags": "101000110010010110110100101010110101100011110110011011010001100101011000122122212221121222221212122211121121112211112121112121221111222221211121111111111111111111", "positions_angstrom": [[6.407, 7.425, 10.923], [5.356, 6.507, 5.714], [5.523, 1.623, 9.038], [4.18, 5.397, 5.553], [1.628, 4.806, 5.482], [1.114, 8.47, 7.648], [4.703, 2.531, 10.073], [4.176, 0.916, 17.985], [8.049, 5.33, 5.926], [6.78, 2.412, 8.379], [3.384, 5.876, 13.387], [6.089, 2.103, 5.862], [2.906, 4.525, 7.778], [4.49, 3.824, 12.287], [0.042, 10.028, 5.85], [8.436, 3.438, 11.636], [9.617, 8.459, 12.482], [6.75, 5.894, 5.121], [2.904, 5.597, 8.985], [7.751, 6.402, 11.168], [1.043, 8.726, 6.056], [5.7, 7.756, 9.527], [2.514, 9.02, 5.497], [9.442, 9.755, 8.182], [0.254, 1.976, 9.316], [4.476, 9.098, 7.4], [5.265, 6.809, 11.852], [7.927, 3.803, 6.435], [2.058, 10.253, 12.353], [8.487, 1.21, 6.631], [7.967, 4.682, 10.711], [1.859, 4.152, 11.952], [0.017, 8.71, 8.806], [8.365, 6.394, 13.859], [3.513, 2.834, 5.841], [3.095, 4.288, 12.994], [7.247, 7.381, 14.52], [0.571, 7.324, 5.396], [4.574, 1.642, 6.214], [4.758, 7.742, 8.234], [4.901, 3.972, 10.732], [9.25, 1.618, 9.753], [6.113, 0.381, 9.898], [4.963, 0.084, 12.264], [0.358, 5.767, 5.835], [0.524, 3.527, 9.773], [1.341, 1.187, 10.24], [5.62, 6.753, 7.297], [9.351, 6.058, 8.361], [1.564, 5.82, 9.856], [8.787, 4.897, 9.34], [4.083, 9.208, 5.82], [3.994, 5.088, 10.04], [0.841, 4.736, 10.827], [9.804, 0.37, 7.054], [9.676, 7.382, 9.192], [4.896, 7.964, 5.095], [0.142, 5.61, 7.456], [4.504, 1.344, 7.818], [2.753, 3.563, 14.357], [6.401, 4.454, 10.456], [0.369, 1.413, 7.758], [4.37, 0.25, 5.396], [4.551, 7.008, 13.275], [9.456, 5.36, 5.1], [0.632, 9.246, 10.212], [3.315, 7.041, 8.401], [0.918, 10.479, 11.249], [6.292, 10.386, 11.445], [8.207, 6.273, 7.247], [3.06, 4.377, 6.154], [7.349, 2.369, 6.843], [3.174, 7.669, 18.509], [10.005, 5.246, 23.898], [6.508, 8.052, 23.954], [6.571, 7.594, 18.704], [1.258, 9.204, 23.523], [10.007, 10.495, 23.9], [8.255, 3.953, 23.527], [10.098, 2.928, 16.265], [1.257, 7.734, 22.132], [1.255, 5.209, 21.94], [3.005, 5.246, 23.894], [8.836, 3.561, 18.697], [3.433, 0.281, 14.816], [3.007, 1.37, 22.424], [3.097, 1.141, 20.34], [8.258, 9.202, 23.527], [6.503, 2.803, 23.955], [6.506, 1.366, 22.429], [1.256, 3.954, 23.522], [8.254, 2.482, 22.141], [9.972, 1.196, 20.22], [3.007, 6.62, 22.424], [8.087, 4.963, 19.861], [4.765, 10.459, 21.942], [8.026, 8.891, 18.122], [3.007, 8.056, 23.95], [4.762, 5.21, 21.942], [4.757, 3.953, 23.524], [1.683, 6.31, 18.076], [9.245, 10.375, 14.83], [1.104, 10.311, 19.883], [8.257, 7.733, 22.138], [6.586, 9.03, 20.185], [6.362, 3.86, 19.812], [8.256, 5.206, 21.944], [10.09, 2.19, 18.041], [7.951, 9.706, 16.228], [2.847, 2.44, 18.816], [4.759, 7.734, 22.136], [10.004, 1.367, 22.427], [10.083, 9.144, 19.776], [7.563, 7.61, 16.09], [4.187, 3.728, 18.028], [6.455, 6.374, 20.353], [8.256, 10.457, 21.944], [4.22, 10.056, 16.482], [6.506, 5.244, 23.901], [7.801, 6.035, 18.228], [3.034, 6.44, 20.29], [1.123, 3.584, 18.591], [1.255, 10.459, 21.94], [8.331, 10.194, 19.706], [10.01, 8.055, 23.95], [4.892, 10.319, 19.823], [4.76, 9.204, 23.525], [1.254, 2.482, 22.133], [1.384, 5.207, 19.8], [1.336, 0.99, 18.19], [4.812, 6.394, 18.299], [8.619, 0.728, 17.769], [6.508, 6.617, 22.428], [4.757, 2.484, 22.135], [10.006, 6.618, 22.426], [6.507, 10.494, 23.903], [3.008, 10.496, 23.893], [4.997, 8.942, 18.242], [3.004, 2.806, 23.948], [3.012, 3.86, 20.271], [4.728, 4.925, 19.813], [2.808, 9.186, 19.702], [10.007, 2.805, 23.952], [10.015, 5.855, 20.196], [6.16, 10.447, 16.144], [9.725, 5.634, 16.614], [8.77, 9.795, 13.192], [6.474, 1.035, 20.012], [3.058, 8.411, 16.649], [10.16, 5.517, 11.63], [6.902, 8.867, 11.388], [8.798, 1.716, 11.399], [5.724, 6.709, 14.406], [10.101, 0.617, 12.13], [6.521, 2.5, 17.537], [3.887, 8.396, 13.561], [9.207, 6.824, 12.33], [3.594, 10.061, 13.198], [0.975, 1.51, 14.523], [3.475, 5.396, 16.105], [7.337, 8.917, 14.001], [7.619, 0.598, 12.156]]}, "run_times": ["melt and quench of 2 cells with the learned potential PET-MAD, 64 runs (162 atoms): 1,942 to 4,843 s each on 4 vCPUs (AMD EPYC, Intel Xeon).", "r²SCAN relaxation, 128 runs (162 atoms): 213 to 3,487 s each on 16 vCPUs (AMD EPYC, Intel Xeon).", "HSE06 single point, 4 runs (162 atoms): 489 to 642 s each on 16 vCPUs (AMD EPYC)."]}